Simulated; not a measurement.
{"formula": "CsRbTl2F4", "space_group": "P2/m", "property": "orbital make-up of the electronic states", "method": {"name": "r²SCAN, with Löwdin's projections of the states", "program": "our DFT code", "known_error": "In our tests on 61 crystals, our DFT code and VASP agreed within 0.05 eV on a centre and 1 point on a share nine times in ten, but another choice of orbitals often changes a share by 10 to 60% of itself, and typically moves a centre by 0.1 eV, or by 0.3 for an early metal's d and 0.7 for a metal's p."}, "notes": ["Our DFT code projects the states on free atoms' orbitals, made orthogonal by Löwdin's method, and our own script averages over energy, so counts and shares are approximate.", "A shell's centre is the mean energy of the middle 80% of its filled states, over all its element's atoms, and its marks are the means around their 10% and 90% points. Its count includes its share of the bonds, so a formally empty shell has one too.", "What a shell has below the lowest energy that is counted, as in the 2s bands of N, O and F, is left out, so its count can be short.", "Energies are from the valence-band top, and states are counted down to −12 eV, or −17 for Cs 5p, Rb 4p and Tl 6s. A shell may have gaps between its marks, so its centre is a mean and needn't be a level. Weight in a distant band can pull a mark far out, and the centre too.", "The shares of the highest filled and the lowest empty state are means over any states that are degenerate with them. Those within 0.3 eV can differ, since a flatter band nearby can outweigh that state.", "The rest of the states lies in shells that aren't named, such as most elements' outer s, or in no orbital, as between the atoms. Most metals' empty p shells aren't projected on, so their neighbours' counts and shares take in part of that weight.", "The empty d shell of Cs isn't projected on, so the other atoms' shares take in part of that weight.", "These states are calculated without spin–orbit coupling, which would split Cs 5p, Rb 4p and Tl 6p.", "The remaining notes are on the crystal's structure and ground state.", "Without spin–orbit coupling, the gap in r²SCAN of a halide of Tl or Pb is typically about 10% too narrow.", "With spin–orbit coupling a gap in r²SCAN is usually too narrow, so it needn't be nearer the real one than the gap without."], "values": {"filled_shells": {"Cs 5p": {"electrons_per_atom": 5.9, "centre_eV": -6.53, "lower_mark_eV": -6.9, "upper_mark_eV": -5.2}, "Rb 4p": {"electrons_per_atom": 6.0, "centre_eV": -9.07, "lower_mark_eV": -9.3, "upper_mark_eV": -8.9}, "Tl 6s": {"electrons_per_atom": 1.8, "centre_eV": -2.71, "lower_mark_eV": -4.3, "upper_mark_eV": -0.2}, "Tl 6p": {"electrons_per_atom": 0.5, "centre_eV": -2.72, "lower_mark_eV": -5.9, "upper_mark_eV": -1.9}, "F 2p": {"electrons_per_atom": 5.7, "centre_eV": -2.06, "lower_mark_eV": -3.1, "upper_mark_eV": -1.1}}, "shares_within_0.3_eV_of_the_valence_band_top_percent": {"F 2p": 55, "Tl 6s": 42, "Tl 6p": 1, "the rest": 2}, "shares_within_0.3_eV_of_the_conduction_band_bottom_percent": {"Tl 6p": 72, "F 2p": 6, "Tl 6s": 1, "the rest": 21}, "shares_of_the_highest_filled_state_percent": {"F 2p": 56, "Tl 6s": 42, "the rest": 2}, "shares_of_the_lowest_empty_state_percent": {"Tl 6p": 62, "the rest": 38}}, "structure": {"cell": {"a": 6.965, "b": 4.02, "c": 7.004, "beta": 109.34}, "sites": [["Cs", "1a", 0, 0, 0], ["Rb", "1e", 0.5, 0.5, 0], ["Tl", "1f", 0, 0.5, 0.5], ["Tl", "1g", 0.5, 0, 0.5], ["F", "2m", 0.2555, 0, 0.7436], ["F", "2n", 0.2623, 0.5, 0.2631]], "relaxed_in": "r²SCAN", "starting_structure": "a calculated one from the Alexandria database"}, "ground_state": {"method": "r²SCAN", "program": "our DFT code", "energy_above_hull_meV_per_atom": 42, "magnetic_order": "none"}, "notes_on_the_results": {"notes": ["The highest energy at which Cs 5p holds most of the states is −6.07 eV, and the next band begins 1.55 eV above that. The highest energy at which Rb 4p holds most of the states is −8.87 eV, and the next band begins 1.75 eV above that."]}, "run_times": {"this_property": ["Our DFT code, r²SCAN single point with density of states (8 atoms, 96 k-points, 1,134-point k-mesh for the density of states): 19 s on 16 vCPUs (Intel Xeon)."]}}